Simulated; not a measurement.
{"formula": "Li2ZrSn3S6", "space_group": "C2/m", "property": "relaxed structure and formation energy", "method": {"name": "r²SCAN", "program": "dft", "known_error": "On compounds other than oxides and halides in our tests, it missed measured formation enthalpies by 0.06 eV per atom and volumes by 1.6% on average. Its competing phases and elements may have used any of our builds. Put on one zero, their energies agreed within 0.13 meV per atom in nine of ten, but about one magnetic run in fifty ended in another state."}, "notes": ["A learned potential took the relaxation's first steps, and DFT finished it. No distortion of lower symmetry was looked for, except any that an order of spins or orbitals brings, so the crystal may be unstable against one.", "The values with spin–orbit coupling rest on a further run, with no atom moved. All the others leave it out.", "The hull is built from a list of measured and predicted phases of these elements, in the same method. Most of those were relaxed by a learned potential and then loosely by DFT, which in a few left the potential's cell as it was.", "In our tests the cohesive energies of 22 transition metals missed by 0.4 eV per atom on average, and a compound carries its elements' errors in proportion.", "A label such as Sn1 counts that element's sites, in the structure's order.", "Our list of phases has no other structure of this formula, so none was compared."], "structure": {"cell": {"a": 6.783, "b": 11.877, "c": 6.88, "beta": 106.64}, "sites": [["Li", "4g", 0, 0.3061, 0], ["Zr", "2a", 0, 0, 0], ["Sn", "2d", 0, 0.5, 0.5], ["Sn", "4h", 0, 0.1633, 0.5], ["S", "4i", 0.2202, 0, 0.7443], ["S", "8j", 0.2351, 0.1518, 0.2137]], "relaxed_in": "r²SCAN", "before_relaxation": {"source": "a calculated one from the Alexandria database", "space_group": "C2/m", "cell": {"a": 6.801, "b": 11.88, "c": 6.907, "beta": 107.05}, "sites": [["Li", "4g", 0, 0.3093, 0], ["Zr", "2a", 0, 0, 0], ["Sn", "2d", 0, 0.5, 0.5], ["Sn", "4h", 0, 0.1645, 0.5], ["S", "4i", 0.2238, 0, 0.7498], ["S", "8j", 0.2357, 0.1536, 0.215]]}}, "values": {"formation_energy_eV_per_atom": -1.018, "energy_above_hull_meV_per_atom": 91, "cohesive_energy_eV_per_atom": 4.05, "band_gap_eV": 0.89, "gap_is_direct": false, "least_direct_gap_eV": 1.17, "density_g_per_cm3": 4.09, "volume_Å3_per_atom": 22.13, "magnetic_order": "none", "formation_energy_with_spin_orbit_eV_per_atom": -1.012, "band_gap_with_spin_orbit_eV": 0.88, "least_direct_gap_with_spin_orbit_eV": 1.15, "dimensions_of_bonding": 3, "is_polar": false, "nearest_neighbours_Å": {"Zr–S": 2.57, "Li–S": 2.59, "Sn–S": 2.72}, "neighbours": {"Li": "6 S (2 at 2.59, 2 at 2.67 and 2 at 3.18 Å) [LiS₆ octahedron, uneven bonds, angles 77 to 103°]", "Zr": "6 S (4 at 2.57 and 2 at 2.61 Å) [ZrS₆ octahedron]", "Sn1": "6 S (2 at 2.87 and 4 at 2.89 Å) [SnS₆ octahedron, angles 77 to 103°]", "Sn2": "6 S (2 at 2.72, 2 at 2.87 and 2 at 3.15 Å) [SnS₆ octahedron, uneven bonds, angles 82 to 98°]", "S1": "1 Zr at 2.61 Å, 3 Sn (2 at 2.72 and 1 at 2.87 Å) and 2 Li at 3.18 Å", "S2": "1 Zr at 2.57 Å, 2 Li at 2.59 and 2.67 Å and 3 Sn (1 at 2.87, 1 at 2.89 and 1 at 3.15 Å)"}, "shortest_distances_of_other_pairs_Å": {"Li–Zr": 3.64, "Li–Li": 3.64, "Li–Sn": 3.84, "Sn–Sn": 3.88, "Zr–Sn": 3.95}, "lowest_mixture_of_other_formulas": [{"formula": "SnS", "space_group": "Pnma", "share_of_atoms": 0.5, "formation_energy_eV_per_atom": -0.488, "structure_is_from": "the Materials Project"}, {"formula": "Li2ZrS3", "space_group": "C2/m", "share_of_atoms": 0.5, "formation_energy_eV_per_atom": -1.732, "structure_is_by_analogy": true}], "energy_above_that_mixture_meV_per_atom": 91}, "notes_on_the_results": {"notes": ["Through its 6 S, Li shares edges with 3 Li, 3 Zr and 6 Sn, and corners with 6 Sn. Through its 6 S, Zr shares edges with 6 Li and 6 Sn, and corners with 6 Sn. Through its 6 S, each Sn shares edges with 4 Li, 2 Zr and 6 Sn, and corners with 4 Li and 2 Zr.", "The formation energy is relative to bcc Li, ω-Zr (lower in r²SCAN than its usual form), grey Sn and orthorhombic S₈.", "No moments survive from a start with parallel spins.", "The band gap is indirect, from the zone-boundary point k = (0, 0, 0.5) to the zone-boundary point k = (0, 1, 0.5). The least direct gap lies at the zone-boundary point k = (0, 0, 0.5). Here k is in the reciprocal axes of the conventional cell.", "At its size, the gap in r²SCAN is typically 20 to 40% too narrow, by our tests, and can be under half the real one."]}, "run_times": {"relaxation_and_ground_state": ["The learned potential PET-MAD, first guess at the structure, which DFT may not use (12 atoms): 10 s on 4 vCPUs (AMD EPYC).", "r²SCAN single point, 3 runs (12 atoms): from 4 s (45 k-points) to 10 s (160 k-points) on 4 vCPUs (AMD EPYC), summing to 22 s.", "r²SCAN relaxation (12 atoms, 36 k-points, 5 steps): 9 s on 4 vCPUs (AMD EPYC).", "r²SCAN single point with band energies (12 atoms, 100 k-points, bands at 150 k-points): 6 s on 16 vCPUs (AMD EPYC).", "r²SCAN single point with band energies (12 atoms, 100 k-points, bands at 10 k-points): 6 s on 4 vCPUs (AMD EPYC).", "r²SCAN+SOC single point with band energies (12 atoms, 45 k-points, bands at 9 k-points): 6 s on 16 vCPUs (AMD EPYC).", "Together these used 6.3 vCPU-minutes."]}}